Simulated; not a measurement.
{"formula": "ThNpS3", "space_group": "Pnma", "property": "relaxed structure and formation energy", "method": {"name": "r²SCAN", "program": "dft", "known_error": "On compounds of Pa to Cm in our tests, with or without rVV10, it missed over 50 measured formation enthalpies by 0.07 to 0.08 eV per atom and 147 volumes by 2.2% on average."}, "notes": ["A learned potential took the relaxation's first steps, and DFT finished it. No distortion of lower symmetry was looked for, except any that an order of spins or orbitals brings, so the crystal may be unstable against one.", "The values with spin–orbit coupling rest on a further run, with no atom moved and the spins started along c. All the others leave it out. With Pa to Cm we haven't tested the coupling's effect on the formation energy against measurement, and it can differ much between functionals and between programs.", "The hull is built from a list of measured and predicted phases of these elements, in the same method. Most of those were relaxed by a learned potential and then loosely by DFT, which in a few left the potential's cell as it was.", "In our tests the cohesive energies of Th to Cm missed by up to 1 eV per atom.", "A label such as S1 counts that element's sites, in the structure's order.", "The formation energy is relative to fcc Th, α-Np and orthorhombic S₈.", "Our list of phases has no other structure of this formula, so none was compared.", "A partly filled 5f shell has several states in r²SCAN, and a calculation can end in one that is up to 0.1 eV per atom above the lowest, with another gap and another ranking of the magnetic orders. In our tests, r²SCAN's volumes for metals with moments on uranium, plutonium or americium ran from 6% too small to 15% too large.", "The moments on neptunium are the spins alone, without the orbital moment, which opposes the spin and is usually as large or larger. The real moments on neptunium, and their order, may be quite different, and in many such metals they vanish.", "Thorium and neptunium have no stable isotopes, so this crystal is radioactive.", "r²SCAN can give a metal moments that are too large, or that the real one lacks, and can choose the wrong order."], "caution": "Some of these results are doubtful; see the notes after them.", "structure": {"cell": {"a": 7.644, "b": 3.992, "c": 15.384}, "sites": [["Th", "4c", 0.2498, 0.25, 0.0432], ["Np", "4c", 0.4062, 0.25, 0.7893], ["S", "4c", 0.1254, 0.25, 0.4265], ["S", "4c", 0.3252, 0.25, 0.2245], ["S", "4c", 0.4903, 0.25, 0.6011]], "relaxed_in": "r²SCAN", "before_relaxation": {"source": "a calculated one from the Alexandria database", "left_out_as_compressed": true, "compared_with": "the relaxed cell, which is over 3% larger"}}, "values": {"formation_energy_eV_per_atom": -2.226, "energy_above_hull_meV_per_atom": 0, "cohesive_energy_eV_per_atom": 6.06, "band_gap_eV": 0.0, "states_at_fermi_level_per_eV_per_atom": 0.08, "unenhanced_sommerfeld_coefficient_mJ_per_K2_per_mol_of_atoms": 0.19, "density_g_per_cm3": 8.0, "volume_Å3_per_atom": 23.47, "magnetic_order": "antiferromagnetic", "kind_of_order_is_decided_in_this_method": true, "net_moment_μB_per_formula_unit": 0.0, "formation_energy_with_spin_orbit_eV_per_atom": -2.182, "band_gap_with_spin_orbit_eV": 0.0, "states_at_fermi_level_with_spin_orbit_per_eV_per_atom": 0.1, "dimensions_of_bonding": 3, "is_polar": false, "nearest_neighbours_Å": {"Np–S": 2.85, "Th–S": 2.85}, "neighbours": {"Th": "7 S (5 at 2.85, 1 at 2.91 and 1 at 2.98 Å)", "Np": "8 S (7 at 2.85 to 2.97 and 1 at 3.60 Å)", "S1": "3 Th (2 at 2.85 and 1 at 2.91 Å) and 2 Np at 2.91 Å", "S2": "4 Np (2 at 2.85 and 2 at 2.87 Å) and 1 Th at 2.85 Å", "S3": "3 Th (2 at 2.85 and 1 at 2.98 Å) and 2 Np at 2.97 and 3.60 Å"}, "shortest_distances_of_other_pairs_Å": {"Th–Th": 3.99, "Np–Np": 3.99}, "lowest_mixture_of_other_formulas": [{"formula": "Th7S12", "space_group": "P-6", "share_of_atoms": 0.543, "formation_energy_eV_per_atom": -2.288, "structure_is_from": "the Materials Project"}, {"formula": "Np2S3", "space_group": "Pnma", "share_of_atoms": 0.286, "formation_energy_eV_per_atom": -2.181, "structure_is_from": "the Materials Project"}, {"formula": "NpS", "space_group": "Fm-3m", "share_of_atoms": 0.171, "formation_energy_eV_per_atom": -2.067, "structure_is_from": "the Materials Project"}], "energy_above_that_mixture_meV_per_atom": -6}, "notes_on_the_results": {"notes": ["The states at the Fermi level are averaged over about 0.1 eV. Its bands overlap so little that this average may be what gives it most of them, so they and the Sommerfeld coefficient are only rough.", "Through its 7 S, Th shares a face with 1 Np, edges with 6 Th and 4 Np, and corners with 5 Np. Through its 8 S, Np shares faces with 1 Th and 4 Np, edges with 4 Th, and corners with 5 Th and 4 Np.", "Any gap is under 0.05 eV, as the valence and conduction bands touch or nearly do. They are at most 0.01 eV apart. DFT can miss strong correlation in the 5f bands of neptunium, so the real states at the Fermi level may be quite different.", "With spin–orbit coupling it has no gap, as the valence and conduction bands touch.", "Its bands, in r²SCAN, touch or overlap only slightly, and that functional can close a real gap."]}, "run_times": {"relaxation_and_ground_state": ["The learned potential PET-OMat, first guess at the structure, which DFT may not use (20 atoms): 14 s on 4 vCPUs (Intel Xeon).", "r²SCAN single point (20 atoms, 24 k-points, spin-polarised): 6.7 min on 4 vCPUs (Intel Xeon).", "r²SCAN single point, 13 runs (spin-polarised): from 69 s (20 atoms, 96 k-points, light settings) to 7.7 min (20 atoms, 200 k-points) on 16 vCPUs, summing to 43 min.", "r²SCAN relaxation, 2 runs (20 atoms, spin-polarised): 7.3 min (80 k-points, 7 steps) and 11 min (100 k-points, 10 steps) on 16 vCPUs (Intel Xeon).", "r²SCAN single point with band energies, 2 runs (20 atoms, 200 k-points, spin-polarised): 5.0 min (bands at 113 k-points) and 9.7 min (bands at 14 k-points) on 16 vCPUs.", "r²SCAN single point with density of states (20 atoms, 40 k-points, 320-point k-mesh for the density of states, spin-polarised): 4.2 min on 16 vCPUs (Intel Xeon).", "r²SCAN+SOC single point with density of states (20 atoms, 40 k-points, 320-point k-mesh for the density of states): 25 min on 16 vCPUs (Intel Xeon).", "r²SCAN+SOC single point with band energies (20 atoms, 40 k-points, bands at 13 k-points): 10 min on 16 vCPUs (Intel Xeon).", "Together these used 31 vCPU-hours."]}}